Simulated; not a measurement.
{"formula": "K2CeScTe4", "space_group": "P2/m", "property": "refractive index and optical absorption", "method": {"name": "r²SCAN+rVV10 by independent particles, moved to HSE06's gap, without excitons, local fields, phonons or spin–orbit coupling", "program": "dft", "known_error": "We have no test on magnets, and in our tests on 54 other crystals with direct gaps over 1.2 eV, it missed the refractive index measured below the gap by 3% on average."}, "notes": ["Spin–orbit coupling, which is left out, splits a partly filled f shell, and may change the gap and this spectrum markedly.", "The onsets share the error of HSE06's gap. We have no test on such magnets, and in our tests on 44 magnetic insulators of 3d metals HSE06 missed the measured gap by 0.7 eV on average.", "The remaining notes are on the crystal's structure and ground state.", "r²SCAN leaves the 4f electron of trivalent Ce at the Fermi level, which can make an insulator a metal. A partly filled 4f shell has several states in r²SCAN, and a calculation can end in one that is up to 0.1 eV per atom above the lowest.", "Beside the open 4f shell of trivalent Ce, Eu or Yb, the gap in r²SCAN+rVV10 usually opens at the 4f levels, and was 4 to 8 times too narrow in our tests on five oxides.", "r²SCAN+rVV10 can choose the wrong magnetic order, or give one to a crystal that really has none."], "caution": "Some of these results are doubtful; see the notes after them.", "structure": {"cell": {"a": 7.753, "b": 4.459, "c": 8.483, "beta": 107.6}, "sites": [["K", "1a", 0, 0, 0], ["K", "1e", 0.5, 0.5, 0], ["Ce", "1f", 0, 0.5, 0.5], ["Sc", "1g", 0.5, 0, 0.5], ["Te", "2m", 0.2569, 0, 0.7135], ["Te", "2n", 0.2823, 0.5, 0.2958]], "relaxed_in": "r²SCAN+rVV10", "starting_structure": "a calculated one from the Alexandria database"}, "values": {"refractive_index_at_long_wavelengths": 2.42, "electronic_permittivity": 5.87, "refractive_index_at_589_nm": 2.64, "refractive_index_at_589_nm_by_polarisation": {"perpendicular to the ab plane": 2.45, "along b": 2.71, "along a": 2.74}, "birefringence_at_long_wavelengths": 0.186, "birefringence_at_589_nm": 0.293, "abbe_number": null, "onset_of_direct_absorption_at_1_per_μm_eV": 2.93, "onset_above_band_gap_eV": 1.11, "onset_of_direct_absorption_at_10_per_μm_eV": 3.23, "direct_absorption_at_589_nm_per_μm": 0.71, "efficiency_of_an_ideal_solar_cell_0.5_μm_thick_by_direct_absorption_percent": 10.7}, "ground_state": {"method": "r²SCAN+rVV10", "program": "dft", "energy_above_hull_meV_per_atom": 23, "magnetic_order": "antiferromagnetic", "kind_of_order_is_decided_in_this_method": false}, "notes_on_the_results": {"notes": ["Every transition is moved up by 1.10 eV, which makes the least direct gap 1.84 eV, as in HSE06. That is also its band gap, to within 0.02 eV.", "The transition across r²SCAN+rVV10's least direct gap is forbidden or nearly so: its Kane energy 2|p|²/m is under 0.01 eV. The first transition at that point whose mean Kane energy is 1 eV or more lies 1.34 eV higher.", "Direct absorption that is under 1 per μm, but can still matter in a thick piece, begins at the least direct gap of 1.84 eV.", "Some polarisation reaches 1 per μm at 2.04 eV, but from 2.22 to 2.84 eV none does, and only at 3.20 eV do they all. The first polarisation lies along b and the last nearly perpendicular to the ab plane, 90° apart. In between, the strongest absorption falls back to 0.25 per μm, at 2.59 eV.", "Up to 9 eV, the mean ε₂, smoothed by 0.1 eV, has peaks of 9.3 at 3.6 eV, 6.2 at 5.1 eV and 7.1 at 7.2 eV.", "Light of 589 nm lies above the direct gap, so the index there is the real part of a complex one, which we haven't tested and which can change fast with the wavelength. The mean index rises by 0.1741 from 656 to 486 nm, for an Abbe number of 9.4, which doesn't count, since the crystal absorbs at or near those wavelengths.", "Sunlight (AM1.5G) offers 19.1 mA/cm² above the band gap of 1.82 eV, of which a film 500 nm thick on a mirror, with no reflection at its front, absorbs 7.8. With only the radiative loss of a perfect absorber with that gap, a film's efficiency would be 10.7%. That is as uncertain as the absorption near the edge.", "The shift exceeds the gap that it corrects, so the strength of the absorption near the edge is uncertain. Where that absorption is strong, the index is uncertain too, even at long wavelengths. In a magnet one shift for all transitions is crude, and those within an ion's own shell, which colour many such crystals, are missing. If p, d or f levels of Te form a band edge, spin–orbit coupling mixes them, which can brighten a weak or forbidden transition, though not one that parity forbids, and can shrink the spread between polarisations. r²SCAN+rVV10 misplaces the f levels of Ce, so the transitions from or to them are unreliable.", "A weaker band lies below the main absorption, and the onset at 1 per μm may be either's.", "The remaining notes are on the crystal's structure and ground state.", "The magnetic order is undecided, since the lowest states are too close to rank with confidence."]}, "run_times": {"this_property": ["HSE06 single point with band energies (16 atoms, 20 k-points, bands at 8 k-points, spin-polarised): 8.2 min on 32 vCPUs (Intel Xeon).", "r²SCAN+rVV10 single point with independent-particle optics, 2 runs (16 atoms, 72 k-points, spin-polarised): 2.8 min (1 k-point for the optics, 61 empty bands) and 31 min (130 empty bands, k·p interpolation between the k-points) on 16 vCPUs (Intel Xeon).", "Together these used 13 vCPU-hours."]}}